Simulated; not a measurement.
{"formula": "NiBO3", "space_group": "R-3c", "property": "magnetic moments under pressure", "method": {"name": "r²SCAN+U (U = 2.4 eV on Ni), from cells of slightly less and more volume with the shape and atoms relaxed, at 0 K", "program": "dft", "known_error": "In our tests of r²SCAN on three strongly magnetic metals, the net moment's fall with pressure was within 12% of the measured one in two of them, but three times too small in YFe₂, and in 29 crystals whose d ln m/d ln V was 1 or more, another meta-GGA found no magnetic order in half, and typically differed by a factor of two in the rest."}, "notes": ["The remaining notes are on the crystal's structure and ground state.", "r²SCAN+U can choose the wrong magnetic order, or give one to a crystal that really has none."], "caution": "Some of these results are doubtful; see the notes after them.", "structure": {"cell": {"a": 4.531, "c": 14.175}, "sites": [["Ni", "6b", 0, 0, 0], ["B", "6a", 0, 0, 0.25], ["O", "18e", 0.3028, 0, 0.25]], "relaxed_in": "r²SCAN+U (U = 2.4 eV on Ni)", "starting_structure": "a calculated one from the Open Quantum Materials Database"}, "values": {"log_moment_slope_with_log_volume": 1.88, "hydrostatic_bulk_modulus_GPa": 152}, "ground_state": {"method": "r²SCAN+U", "program": "dft", "energy_above_hull_meV_per_atom": 80, "magnetic_order": "ferromagnetic"}, "notes_on_the_results": {"notes": ["With 2% less and more volume (steps of 0.02 in ln V), and the shape and atoms relaxed, in the same magnetic order, the pressure changes by +3.23 and −2.83 GPa, which is a bulk modulus of 152 GPa. Each 1% of volume changes a by 0.23% and c by 0.53%.", "The integral of the spin density's size, which is 0.35 μB per atom, changes by −3.63% when squeezed and by +3.88% when stretched, so d ln m/d ln V is 1.88. The net moment doesn't change.", "In this method a strain lowers the structure's energy, so it is mechanically unstable, and these results are for it with its symmetry kept.", "The remaining notes are on the crystal's structure and ground state.", "The crystal comes out as a metal with its U, which suits insulators: a U favours moments, and an order of charges or orbitals that would open a gap can be missed."]}, "run_times": {"this_property": ["r²SCAN+U relaxation in a fixed cell, 5 runs (10 atoms, 11×11×11 k-mesh, spin-polarised): from 20 s to 38 s (both of those: 3 steps) on 16 vCPUs (Intel Xeon), summing to 2.2 min."]}}